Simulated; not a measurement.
{"material": "Pm-3m MgPd(110) on Pm-3m HoTl(110)", "family": "joints between two conductors", "design": {"substrate": "HoTl", "film": "MgPd", "fit": 1}, "method": "One abrupt interface between two stoichiometric slabs in vacuum, at 0 K, with the film strained to the substrate. Indices are on the axes of each space group's standard setting. Each crystal was relaxed beforehand in r²SCAN+rVV10 in VASP. The learned potential PET-MAD ranked its faces and endings, and with D3 chose the arrangement, and but for magnetic metals and some other magnets set the film's thinning and inner displacements and each slab's far face, which DFT holds as they are. r²SCAN+rVV10 in our DFT code (PAW, 480 eV, dipole correction) relaxed up to 6 Å on each side of the interface, and the same atoms of each slab alone, for up to three pairs of endings. The values are those of the pair with the highest work of separation less the cost of its two cuts, which is the potential's less what the bare slabs gain in DFT.", "check_against_measurements": {"summary": "The works were compared with published values for 30 pairs. The 6 pairs of solid elements, whose values rest on estimated surface energies, were 0.27 J/m² off (root mean square), but the 24 of a metal on a carbide, nitride or boride, mostly measured as liquid drops and then raised by 28% (the median by which the solid metals' calculated surface energies exceed their liquids' measured surface tensions), were 1.3 J/m² too high on average, and their differences hardly beat predicting none (1.15 against 1.26 J/m²). The work functions of 41 faces, nearly all of elements, were 0.31 eV off, and 0.11 eV too low on average. Works between other compounds, and the distance, are unchecked. About a fifth of the library was added after this comparison: most of its magnets, ordered alloys and semimetals, every crystal of over 24 atoms, and those with Pr, Nd or a noble gas.", "properties": {"work of separation": {"bar": "missed, with an error in a change of 1.18 J/m², against a bar of 0.45 and 1.44 for predicting no change", "least_change_taken_as_resolved": "1.45 J/m²"}, "contact potential": {"bar": "missed, with an error in a change of 0.41 eV, against a bar of 0.30 and 0.82 for predicting no change", "least_change_taken_as_resolved": "0.45 eV"}}}, "known_limit": "Where our DFT code holds a lanthanide's 4f shell in the core, it uses pslibrary's PAW files with an added f projector. That projector was set by agreement with VASP, so a repeat in VASP isn't wholly independent.", "warnings": ["The 4f electrons of Ho are held in the core, as for a trivalent atom, by pslibrary's PAW files with an added f projector that was set by agreement with VASP.", "Nothing tests how far the two crystals would react in time, or whether this interface could be grown. Other faces, endings or oxygen contents can give very different values."], "substrate": {"formula": "HoTl", "space_group": "Pm-3m", "lattice_lengths_A": [3.731, 3.731, 3.731], "face": "(110)", "cells_in_the_ending": 1, "outer_planes_before_relaxing": "HoTl, HoTl at 2.6 Å", "on_the_relaxed_bare_face": "each element's outermost atom lies at a depth of 0.0 Å for Tl and 0.1 Å for Ho", "bare_work_function_eV": 3.78}, "film": {"formula": "MgPd", "space_group": "Pm-3m", "lattice_lengths_A": [3.142, 3.142, 3.142], "face": "(110)", "cells_in_the_ending": 1, "outer_planes_before_relaxing": "MgPd, MgPd at 2.2 Å", "on_the_relaxed_bare_face": "each element's outermost atom lies at a depth of 0.0 Å for Mg and 0.4 Å for Pd", "note": "The lattice lengths are the unstrained crystal's, and the bare levels the strained film's.", "bare_work_function_eV": 4.29}, "fit": "3 cells of MgPd(110) on 2 of HoTl(110), with [1-11] along [1-10], in 39.4 Å² and 56 atoms; the film is strained by −3.0% and −3.0% in the plane and +2.4% along its normal", "values": {"work_of_separation_J_per_m2": 2.04, "shortest_distance_across_A": 2.69, "contact_potential_eV": 0.51}, "standard_errors": {}, "definitions": {"work_of_separation_J_per_m2": "The energy to part the interface into two relaxed slabs, with the film still strained.", "shortest_distance_across_A": "The shortest distance between an atom of the substrate and one of the film.", "contact_potential_eV": "The film's work function less the substrate's, on the bare faces that join."}, "search": ["the learned potential PET-MAD, with D3's dispersion, relaxed 32 placings, and has a work of separation of 2.29 J/m² for this one", "HoTl ends, before relaxing and in one cell of its face, in HoTl, HoTl at 2.6 Å", "MgPd ends, before relaxing and in one cell of its face, in MgPd, MgPd at 2.2 Å", "the potential has no spin, and was given Y in place of Ho"], "other_endings": [], "bonding": "shortest distance across 2.69 Å (Pd–Ho, the film's atom first); contacts within 1.17 times their covalent radii and 0.7 Å of both atoms' shortest: Pd–Ho 7.6 per nm² at 2.69–3.34 Å, Pd–Tl 5.1 per nm² at 2.82–2.83 Å, Mg–Tl 10.2 per nm² at 3.15–3.24 Å, Mg–Ho 5.1 per nm² at 3.16–3.21 Å", "structure": {"cell_A": [[0.0, 5.276, 0.0], [-7.462, 0.0, 0.0], [0.0, 0.0, 38.4]], "symbols": "Ho Tl Ho Tl Ho Tl Ho Tl Ho Tl Ho Tl Ho Tl Ho Tl Ho Tl Ho Tl Mg Pd Mg Pd Mg Pd Mg Pd Mg Pd Mg Pd Mg Pd Mg Pd Mg Pd Mg Pd Mg Pd Mg Pd Mg Pd Mg Pd Mg Pd Mg Pd Mg Pd Mg Pd", "substrate_atoms": 20, "positions_from_the_learned_potential_A": [[-3.74, 0.01, 6.84], [-1.87, 2.64, 6.73], [-3.73, 2.64, 9.54], [-1.87, 0.01, 9.53], [-3.73, 0.0, 12.2], [-1.87, 2.64, 12.2], [-3.73, 2.39, 14.98], [-1.89, 5.01, 14.83], [-3.69, 4.85, 17.76], [-1.78, 2.18, 17.61], [-0.01, 0.01, 6.84], [-5.6, 2.64, 6.73], [-0.0, 2.64, 9.54], [-5.6, 0.01, 9.53], [0.0, 0.0, 12.2], [-5.6, 2.64, 12.2], [-7.46, 2.38, 14.88], [-5.55, 5.01, 14.83], [-7.41, 4.85, 17.48], [-5.59, 2.23, 17.62], [-2.42, 3.95, 31.67], [-4.91, 3.07, 31.39], [-3.66, 2.19, 29.25], [-3.66, 4.83, 29.28], [-2.42, 3.94, 27.02], [-4.91, 3.06, 27.02], [-3.66, 2.19, 24.78], [-3.66, 4.82, 24.77], [-2.38, 3.92, 22.54], [-4.89, 3.07, 22.53], [-3.67, 2.19, 20.15], [-3.67, 4.83, 20.47], [-4.91, 0.43, 31.67], [-7.39, 4.83, 31.39], [-6.15, 3.95, 29.25], [-6.15, 1.31, 29.28], [-4.91, 0.43, 27.02], [-7.39, 4.82, 27.02], [-6.16, 3.95, 24.75], [-6.16, 1.32, 24.77], [-4.95, 0.46, 22.54], [-7.39, 4.83, 22.47], [-6.11, 3.81, 20.26], [-6.13, 1.13, 20.14], [-7.39, 2.19, 31.67], [-2.42, 1.31, 31.39], [-1.18, 0.43, 29.25], [-1.17, 3.07, 29.28], [-7.39, 2.18, 27.02], [-2.42, 1.3, 27.02], [-1.17, 0.42, 24.75], [-1.16, 3.06, 24.77], [-7.4, 2.19, 22.44], [-2.44, 1.31, 22.54], [-1.23, 0.58, 20.25], [-1.2, 3.26, 20.15]], "relaxed_positions_A": [[-3.74, 0.01, 6.84], [-1.87, 2.64, 6.73], [-3.73, 2.64, 9.54], [-1.87, 0.01, 9.53], [-3.73, 0.0, 12.2], [-1.87, 2.64, 12.2], [-3.72, 2.46, 14.93], [-1.88, 5.1, 14.85], [-3.71, 4.93, 17.74], [-1.8, 2.27, 17.54], [-0.01, 0.01, 6.84], [-5.6, 2.64, 6.73], [-0.0, 2.64, 9.54], [-5.6, 0.01, 9.53], [0.0, 0.0, 12.2], [-5.6, 2.64, 12.2], [-7.45, 2.47, 14.84], [-5.55, 5.09, 14.85], [-7.42, 4.94, 17.51], [-5.61, 2.3, 17.54], [-2.43, 3.97, 31.72], [-4.91, 3.09, 31.44], [-3.67, 2.21, 29.3], [-3.67, 4.85, 29.34], [-2.43, 3.96, 27.07], [-4.91, 3.08, 27.07], [-3.67, 2.2, 24.82], [-3.67, 4.84, 24.78], [-2.39, 3.94, 22.53], [-4.89, 3.08, 22.54], [-3.68, 2.22, 20.13], [-3.67, 4.85, 20.44], [-4.91, 0.45, 31.72], [-7.4, 4.85, 31.44], [-6.16, 3.96, 29.3], [-6.16, 1.33, 29.34], [-4.91, 0.45, 27.07], [-7.4, 4.84, 27.07], [-6.16, 3.97, 24.77], [-6.17, 1.33, 24.78], [-4.96, 0.47, 22.52], [-7.4, 4.84, 22.47], [-6.11, 3.86, 20.23], [-6.15, 1.17, 20.08], [-7.4, 2.21, 31.72], [-2.42, 1.33, 31.44], [-1.18, 0.45, 29.3], [-1.18, 3.09, 29.34], [-7.4, 2.2, 27.07], [-2.43, 1.32, 27.07], [-1.18, 0.44, 24.78], [-1.17, 3.07, 24.78], [-7.4, 2.2, 22.43], [-2.45, 1.33, 22.54], [-1.25, 0.57, 20.25], [-1.19, 3.25, 20.12]], "largest_force_eV_per_A": 0.022}, "run_times": ["structure search with the learned potential PET-MAD and D3 (56 atoms): 59 s on 16 vCPUs (AMD EPYC).", "r²SCAN+rVV10 relaxation of a slab in our DFT code, 3 runs (20 to 56 atoms): 29 to 98 s each on 16 vCPUs (Intel Xeon).", "r²SCAN+rVV10 single point of a slab in our DFT code, 3 runs (20 to 56 atoms): 24 to 161 s each on 16 vCPUs (Intel Xeon)."]}